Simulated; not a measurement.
{"formula": "Cs4Li2BiSb", "space_group": "P-6m2", "property": "relaxed structure and formation energy", "method": {"name": "r²SCAN+rVV10", "program": "dft"}, "notes": ["A learned potential took the relaxation's first steps, and DFT finished it. No distortion of lower symmetry was looked for, except any that an order of spins or orbitals brings, so the crystal may be unstable against one.", "The values with spin–orbit coupling rest on a further run, with no atom moved. All the others leave it out.", "The hull is built from a list of measured and predicted phases of these elements, in the same method. Most of those were relaxed by a learned potential and then loosely by DFT, which in a few left the potential's cell as it was.", "Without spin–orbit coupling, which lowers free atoms of Tl, Pb, Bi and Po, the cohesive energy is too high.", "A label such as Cs1 counts that element's sites, in the structure's order.", "Our list of phases has no other structure of this formula, so none was compared.", "Its two gaps alone don't show whether spin–orbit coupling has inverted the bands.", "Without spin–orbit coupling, the gap in r²SCAN+rVV10 of a compound of Pb, Bi or Po can be far wider than the real one, as it is in PbTe and Bi₂Te₃.", "With spin–orbit coupling a gap in r²SCAN+rVV10 is usually too narrow, unless the bands are inverted, so it needn't be nearer the real one than the gap without."], "structure": {"cell": {"a": 5.469, "c": 13.105}, "sites": [["Cs", "2g", 0, 0, 0.3401], ["Cs", "2h", "1/3", "2/3", 0.1641], ["Li", "1e", "2/3", "1/3", 0], ["Li", "1f", "2/3", "1/3", 0.5], ["Bi", "1a", 0, 0, 0], ["Sb", "1d", "1/3", "2/3", 0.5]], "relaxed_in": "r²SCAN+rVV10", "before_relaxation": {"source": "a calculated one from the Open Quantum Materials Database", "space_group": "P-6m2", "cell": {"a": 5.495, "c": 13.63}, "sites": [["Cs", "2g", 0, 0, 0.3465], ["Cs", "2h", "1/3", "2/3", 0.16], ["Li", "1e", "2/3", "1/3", 0], ["Li", "1f", "2/3", "1/3", 0.5], ["Bi", "1a", 0, 0, 0], ["Sb", "1d", "1/3", "2/3", 0.5]]}}, "values": {"formation_energy_eV_per_atom": -0.536, "energy_above_hull_meV_per_atom": 85, "cohesive_energy_eV_per_atom": 2.0, "band_gap_eV": 0.81, "gap_is_direct": true, "least_direct_gap_eV": 0.81, "density_g_per_cm3": 4.29, "volume_Å3_per_atom": 42.43, "magnetic_order": "none", "formation_energy_with_spin_orbit_eV_per_atom": -0.533, "band_gap_with_spin_orbit_eV": 0.44, "least_direct_gap_with_spin_orbit_eV": 0.44, "dimensions_of_bonding": 3, "is_polar": false, "nearest_neighbours_Å": {"Li–Bi": 3.16, "Li–Sb": 3.16, "Cs–Sb": 3.79, "Cs–Bi": 3.82}, "neighbours": {"Cs1": "3 Sb at 3.79 Å, 3 Li at 3.79 Å, 4 Cs (3 at 3.91 and 1 at 4.19 Å) and 1 Bi at 4.46 Å", "Cs2": "3 Bi at 3.82 Å, 3 Li at 3.82 Å, 4 Cs (3 at 3.91 and 1 at 4.30 Å) and 1 Sb at 4.40 Å", "Li1": "3 Bi at 3.16 Å and 6 Cs at 3.82 Å", "Li2": "3 Sb at 3.16 Å and 6 Cs at 3.79 Å", "Bi": "3 Li at 3.16 Å and 8 Cs (6 at 3.82 and 2 at 4.46 Å)", "Sb": "3 Li at 3.16 Å and 8 Cs (6 at 3.79 and 2 at 4.40 Å)"}, "lowest_mixture_of_other_formulas": [{"formula": "Cs3Bi", "space_group": "Fm-3m", "share_of_atoms": 0.5, "formation_energy_eV_per_atom": -0.538, "structure_is_from": "the Materials Project"}, {"formula": "CsLi2Sb", "space_group": "Pmmn", "share_of_atoms": 0.5, "formation_energy_eV_per_atom": -0.703, "structure_is_from": "OQMD"}], "energy_above_that_mixture_meV_per_atom": 85}, "notes_on_the_results": {"notes": ["The formation energy is relative to bcc Cs, bcc Li, rhombohedral Bi and rhombohedral Sb.", "No moments survive from a start with parallel spins.", "The band gap is direct, at Γ."], "on_the_method": {"known_error": "On compounds with a large volume per atom in our tests, it missed measured formation enthalpies by 0.06 eV per atom and volumes by 1.7% on average. Its competing phases and elements may have used any of our builds. Put on one zero, their energies agreed within 0.13 meV per atom in nine of ten, but about one magnetic run in fifty ended in another state."}}, "run_times": {"relaxation_and_ground_state": ["The learned potential PET-MAD, first guess at the structure, which DFT may not use (8 atoms): 12 s on 4 vCPUs (Intel Xeon).", "r²SCAN+rVV10 single point, 2 runs (8 atoms): 10 s (50 k-points) and 15 s (32 k-points, spin-polarised) on 4 vCPUs (Intel Xeon).", "r²SCAN+rVV10 relaxation (8 atoms, 81 k-points, 6 steps): 25 s on 4 vCPUs (Intel Xeon).", "r²SCAN+rVV10 relaxation (8 atoms, 147 k-points, 2 steps): 9 s on 16 vCPUs (Intel Xeon).", "r²SCAN+rVV10 single point with band energies (8 atoms, 108 k-points, bands at 48 k-points): 8 s on 16 vCPUs (Intel Xeon).", "r²SCAN+rVV10 single point with band energies (8 atoms, 108 k-points, bands at 3 k-points): 10 s on 4 vCPUs (Intel Xeon).", "r²SCAN+rVV10+SOC single point with band energies, 2 runs (8 atoms, 50 k-points): 9 s (bands at 8 k-points) and 11 s (with a search for the band edges over many further k-points) on 16 vCPUs (Intel Xeon).", "Together these used 15 vCPU-minutes."]}}